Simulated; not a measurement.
{"formula": "Cs5Am2S4ICl8", "space_group": "Immm", "property": "relaxed structure and formation energy", "method": {"name": "r²SCAN+rVV10", "program": "dft", "known_error": "On compounds of Pa to Cm in our tests, with or without rVV10, it missed over 50 measured formation enthalpies by 0.07 to 0.08 eV per atom and 147 volumes by 2.2% on average."}, "notes": ["DFT took every step of the relaxation. No distortion of lower symmetry was looked for, except any that an order of spins or orbitals brings, so the crystal may be unstable against one.", "The values with spin–orbit coupling rest on a further run, with no atom moved and the spins started along c. All the others leave it out. With Pa to Cm we haven't tested the coupling's effect on the formation energy against measurement, and it can differ much between functionals and between programs.", "The hull is built from a list of measured and predicted phases of these elements, in the same method. Most of those were relaxed by a learned potential and then loosely by DFT, which in a few left the potential's cell as it was.", "In our tests the cohesive energies of Th to Cm missed by up to 1 eV per atom.", "The density takes Am's mass number as 243.", "A label such as Cs1 counts that element's sites, in the structure's order.", "Our list of phases has no other structure of this formula, so none was compared.", "Nearly all the compounds of Am from which the hull is built are copies of like elements' compounds, so a missing competing phase is likelier than usual.", "A partly filled 5f shell has several states in r²SCAN, and a calculation can end in one that is up to 0.1 eV per atom above the lowest, with another gap and another ranking of the magnetic orders. In our tests against measurement, r²SCAN bound trivalent americium too weakly, by about 0.8 eV for each Am atom, and tetravalent by 0.4. So it can make americium divalent where it really isn't.", "The moments on americium are the spins alone, without the orbital moment. In trivalent americium, the usual kind, the orbital moment cancels the spin, so americium may really have no moment.", "Americium has no stable isotope, so this crystal is radioactive.", "Its gap is called direct or indirect in the zone of the magnetic cell, which is twice as large as the crystal's primitive cell and folds its bands. r²SCAN puts the filled 5f levels of americium too high and the empty ones too low, so the real gap may be much wider than r²SCAN's, as it was by 1.5 to 2 eV in our tests of three dioxides.", "r²SCAN+rVV10 can choose the wrong magnetic order, or give one to a crystal that really has none."], "caution": "Some of these results are doubtful; see the notes after them.", "values": {"formation_energy_eV_per_atom": -1.927, "energy_above_hull_meV_per_atom": 36, "cohesive_energy_eV_per_atom": 3.6, "band_gap_eV": 0.62, "gap_is_direct": false, "least_direct_gap_eV": 0.63, "density_g_per_cm3": 4.18, "volume_Å3_per_atom": 33.54, "magnetic_order": "antiferromagnetic", "kind_of_order_is_decided_in_this_method": true, "net_moment_μB_per_formula_unit": 0.0, "formation_energy_with_spin_orbit_eV_per_atom": -1.946, "band_gap_with_spin_orbit_eV": 0.54, "dimensions_of_bonding": 3, "is_polar": false, "nearest_neighbours_Å": {"S–S": 2.01, "Am–Cl": 2.68, "Cs–Cl": 3.45, "Cs–I": 3.68}, "neighbours": {"Cs1": "4 Cl at 3.45 Å and 2 I at 3.68 Å [CsCl₄I₂ octahedron, angles 85 to 95°]", "Cs2": "7 Cl at 3.47 to 3.73 Å, 1 I at 3.81 Å and 2 S at 3.87 Å", "Am": "4 Cl (2 at 2.68 and 2 at 2.72 Å) and 4 S at 2.88 Å", "S": "1 S at 2.01 Å, 2 Am at 2.88 Å and 2 Cs at 3.87 Å", "I": "6 Cs (2 at 3.68 and 4 at 3.81 Å)", "Cl1 and Cl2": "1 Am at 2.68 to 2.72 Å and 4 Cs at 3.45 to 3.73 Å"}, "shortest_distances_of_other_pairs_Å": {"Am–Am": 3.95}, "lowest_mixture_of_other_formulas": [{"formula": "Cs3AmCl6", "space_group": "Pbcm", "share_of_atoms": 0.667, "formation_energy_eV_per_atom": -2.416, "structure_is_by_analogy": true}, {"formula": "S", "share_of_atoms": 0.133}, {"formula": "CsI", "space_group": "Pm-3m", "share_of_atoms": 0.1, "formation_energy_eV_per_atom": -1.802, "structure_is_from": "the Materials Project"}, {"formula": "AmS2", "space_group": "P2_1/c", "share_of_atoms": 0.1, "formation_energy_eV_per_atom": -1.724, "structure_is_by_analogy": true}], "energy_above_that_mixture_meV_per_atom": 36}, "structure": {"cell": {"a": 7.361, "b": 10.492, "c": 17.371}, "sites": [["Cs", "2a", 0, 0, 0], ["Cs", "8l", 0, 0.2651, 0.3326], ["Am", "4j", 0.5, 0, 0.3862], ["S", "8n", 0.2499, 0.4044, 0], ["I", "2b", 0, 0.5, 0.5], ["Cl", "8l", 0, 0.2432, 0.1335], ["Cl", "8m", 0.2485, 0, 0.2746]], "relaxed_in": "r²SCAN+rVV10", "before_relaxation": {"source": "a guess, made by putting other elements into another crystal's structure, with its cell estimated from like compounds, by learned potentials and a fit to DFT's volumes", "space_group": "Immm", "cell": {"a": 7.487, "b": 10.481, "c": 17.016}, "sites": [["Cs", "2a", 0, 0, 0], ["Cs", "8l", 0, 0.2601, 0.3365], ["Am", "4j", 0.5, 0, 0.3927], ["S", "8n", 0.2358, 0.405, 0], ["I", "2b", 0, 0.5, 0.5], ["Cl", "8l", 0, 0.2505, 0.1372], ["Cl", "8m", 0.2579, 0, 0.2831]]}}, "notes_on_the_results": {"notes": ["Through its 4 S and 4 Cl, Am shares a face with 1 Am. That count leaves out Cs and I.", "The formation energy is relative to bcc Cs, double hcp Am (antiferromagnetic in r²SCAN+rVV10, unlike the real metal), orthorhombic S₈, solid I₂ and Cl₂ molecules.", "The relaxed crystal is itself among the listed phases, one built by analogy with a form of Cs₅U₂S₄ICl₈.", "Spin–orbit coupling changes the gap by at most a third, and on average narrows the direct gaps by under a third of the least one, so the bands are taken not to be inverted by it. Its band edges weren't searched for again with spin–orbit coupling, so its gap with that may be too wide."]}, "run_times": {"relaxation_and_ground_state": ["r²SCAN+rVV10 single point (20 atoms, 16 k-points, spin-polarised): 3.6 min on 4 vCPUs (Intel Xeon).", "r²SCAN+rVV10 single point, 13 runs (spin-polarised): from 25 s (20 atoms, 24 k-points, light settings) to 5.1 min (40 atoms, 48 k-points) on 16 vCPUs, summing to 22 min.", "r²SCAN+rVV10 relaxation, 2 runs (spin-polarised): 2.5 min (20 atoms, 32 k-points, 8 steps) and 12 min (40 atoms, 18 k-points, 6 steps) on 16 vCPUs.", "r²SCAN+rVV10 single point with band energies, 3 runs (40 atoms, spin-polarised): from 72 s (12 k-points, bands at 11 k-points) to 9.5 min (48 k-points, bands at 58 k-points) on 16 vCPUs, summing to 17 min.", "r²SCAN+rVV10+SOC single point with band energies (40 atoms, 12 k-points, bands at 11 k-points): 33 min on 16 vCPUs (Intel Xeon).", "Together these used 23 vCPU-hours."]}}